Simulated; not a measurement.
{"formula": "K2AgIn3Se6", "space_group": "C2/c", "property": "the gap and the moments in a hybrid functional", "method": {"name": "a hybrid functional, starting from the crystal as relaxed in r²SCAN+rVV10", "program": "dft", "settings": {"hybrid": "B3LYP"}, "run_in": "B3LYP", "as_run": ["The DFT code calculated the crystal as relaxed in r²SCAN+rVV10, with no atom moved, in B3LYP, which has 20% exact exchange at every range, with parameters fitted to molecules."], "in_general": "Bands and any moments are made self-consistent in the hybrid from the ground state's magnetic order, with atoms held and without spin–orbit coupling. The less a crystal screens, the more exact exchange it needs. In our tests against 125 nonmagnetic solids' measured gaps, HSE06 was mostly nearer where PBE0 gave under 5 eV, which averaged 0.5 too wide. PBE0 was nearer above. Beyond 6.5 eV both fell short. The DFT code gives the levels and the moments, and our own scripts find the band edges among them."}, "notes": ["The DFT code calculated the crystal as relaxed in r²SCAN+rVV10, with no atom moved, in B3LYP, which has 20% exact exchange at every range, with parameters fitted to molecules."], "structure": {"cell": {"a": 11.674, "b": 11.668, "c": 21.268, "beta": 98.1}, "sites": [["K", "8f", 0.07, 0.1775, 0.0837], ["K", "8f", 0.1545, 0.4504, 0.4163], ["Ag", "4e", 0, 0.0628, 0.25], ["Ag", "4e", 0, 0.5667, 0.25], ["In", "8f", 0.0355, 0.1845, 0.8901], ["In", "8f", 0.2132, 0.4364, 0.6107], ["In", "8f", 0.247, 0.186, 0.75], ["Se", "8f", 0.046, 0.3345, 0.5375], ["Se", "8f", 0.0995, 0.4258, 0.1743], ["Se", "8f", 0.118, 0.0531, 0.6736], ["Se", "8f", 0.1396, 0.2018, 0.3262], ["Se", "8f", 0.1565, 0.0363, 0.9628], ["Se", "8f", 0.1563, 0.317, 0.8267]], "relaxed_in": "r²SCAN+rVV10", "starting_structure": "a calculated one from the Materials Project"}, "values": {"band_gap_by_B3LYP_in_eV": 2.38}, "notes_on_the_results": {"notes": ["Band gap (B3LYP): 2.38 eV, direct, at Γ. r²SCAN+rVV10's own gap is 1.58 eV, and direct."]}, "run_times": {"this_calculation": ["B3LYP single point (48 atoms, 4 k-points): 34 s on 32 vCPUs (AMD EPYC)."]}}